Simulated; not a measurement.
{"step": "Ru(CH3CH)Cp(CO)2* → RuCp(CO)2* + CH3CH*", "abbreviations": {"Cp": "cyclopentadienyl, C5H5"}, "face": "Ru(10-15)", "about": "Part of a network of reactions for the thermal atomic layer deposition of Ru on itself. The slab was cut from the crystal at rev-vdW-DF2's lattice (a = 2.711, c = 4.276 Å), and is 7.2 Å thick, with its lowest 50% of atoms held. It has narrow (0001) terraces, between steps of both close-packed sorts. In rev-vdW-DF2's tests of this slab with Cl, CO and an adatom, a finer k-mesh than the energies' moved an energy of adsorption by up to 0.01 eV (0.6%), a wider cell (where the site was the same) by 0.01 eV (0.6%), and more held layers by 0.13 eV (7.0%), where the percentages are of those energies' mean size.", "method": "Plane-wave PAW DFT in our DFT code. rev-vdW-DF2 made the structures and vibrations, from starts that learned potentials proposed, and r²SCAN+rVV10, optB88-vdW and RPBE are single points on those structures. optB88-vdW is close kin to rev-vdW-DF2, so their agreement shows little, and RPBE has no dispersion, so it binds large fragments too weakly. A star marks what is adsorbed. Each fragment is alone in its cell on a clean face, where a film that grows is crowded and rough. Energies are electronic, with no zero-point energy unless they say so. The slab is Ru100, with its lowest 50 atoms held, in a cell of 1.69 nm² by 25 Å, with a dipole correction. Its k-mesh is 2×2 shifted for structures and 2×2 shifted for energies, which are extrapolated from a Gaussian smearing of 0.2 eV. Each energy had a search for lower electronic states. rev-vdW-DF2's also tested for a magnet, and the other methods have spin only where it found one. Wavenumbers are with the slab held still, so by the reduced mass the stretch of a bond to one of its atoms is too low, by up to about half where that atom is much the lighter. Reactants and products are each at their lowest found, and apart, from runs that aren't among those timed here. Atoms count as bonded within 1.22 times the sum of their covalent radii plus 0.1 Å, and hollows of different stacking aren't told apart.", "search": "The learned potential PET-MAD began 18 scans and 40 guesses with the bonds half made, and refined the lowest, which it also tried at 24 other places. Another learned potential climbed from 32 copies of the lowest tops. DFT tried 4 of the lowest paths, and a lower one may exist. Moves between sites and conformers are taken to be faster than the step. One calculator jumped between all these structures, which is the likely cause of any warning on its trajectory's energy.", "known_errors": ["Against 15 barriers of small molecules on Ru, Rh, Ir and NiAl, derived from measurements (three are those of functionals that match molecular beams, one of them RPBE), the mean absolute error was 0.41 eV (46% of the mean size) in rev-vdW-DF2, 0.50 (55%) in r²SCAN+rVV10, 0.35 (39%) in optB88-vdW and 0.16 (18%) in RPBE. On average rev-vdW-DF2 put the 7 from the gas 0.56 eV (77%) too low, the 5 splittings on the surface 0.29 eV (31%) too low and the 3 recombinations 0.28 eV (22%) too high. In rev-vdW-DF2, 29 differences between them of over 0.2 eV (0.87 on average) were 58% off, and 86% had the right sign. So rev-vdW-DF2 missed our pass mark (0.2 eV and 25%, with differences under 50% off and 85% right in sign). RPBE met it. Trends between faces are barely tested. No measured case had a halogen, a precursor or a large ligand, or was on Mo or a silicide.", "In all 26 whole reactions that were checked against tabulated enthalpies (of metal halides, carbonyls and RuO₄), all four methods put the way from the gaseous precursor to the film too far uphill, by a mean 1.6 to 1.9 eV a molecule (47% to 57% of the mean size). Their spread doesn't show this error, and how it's shared among the steps is unknown.", "A random 162 steps were searched again on PET-MAD alone, about three times as hard and from another seed. In rev-vdW-DF2 its top was over 0.1 eV lower (about 14% of a typical barrier) in 24, and that much higher in 11. Only 10 of the lower ones were converged saddles that lead to the products, and those were at most 0.5 eV lower.", "As a test of the program alone, VASP made r²SCAN+rVV10 single points on the same structures for 1099 steps of smaller fragments without spin. Its barriers differed from our DFT code's by a mean 0.004 eV (0.6% of their mean size), and by at most 0.03."], "outcome": "The top is a saddle that was converged on DFT's forces, with a negative curvature along its mode. DFT relaxations from its two sides gave the structures before and after it. Those could stop at 0.05 eV/Å, so either may be a shelf and no true minimum.", "top_above_the_reactants_eV": {"rev-vdW-DF2": 0.01, "r²SCAN+rVV10": 0.0, "optB88-vdW": 0.03, "RPBE": 0.02, "range": "0.03 eV, of values near zero (0.03 eV without RPBE)"}, "reaction_energy_eV": {"rev-vdW-DF2": -1.36, "r²SCAN+rVV10": -1.44, "optB88-vdW": -1.46, "RPBE": -1.82, "range": "0.46 eV, 30% of their mean size (0.10 eV without RPBE)", "signs": "agree"}, "rates": {"about": "By transition-state theory, at kT/h over the highest in free energy of the top and the two sides, with no tunnelling, diffusion or count of equivalent paths. Where two fragments meet, a constant is per site, and is to be multiplied by both coverages. The adsorbate's atoms vibrate harmonically on a rigid slab, with imaginary modes and those under 50 cm⁻¹ raised to that, which understates the entropy of what is loosely bound.", "°C": [200, 300, 400], "forward": {"rev-vdW-DF2_zero_point_change_to_the_top_eV": -0.03, "rev-vdW-DF2_prefactor_over_the_top_at_300_°C_per_s": "2.4e+12", "log10_rate_constant_per_s": {"rev-vdW-DF2": [12.6, 12.5, 12.5], "r²SCAN+rVV10": [12.7, 12.7, 12.6], "optB88-vdW": [12.3, 12.3, 12.4], "RPBE": [12.4, 12.5, 12.5], "range": [0.4, 0.4, 0.2], "range_without_RPBE": [0.4, 0.4, 0.2]}}, "backward": {"rev-vdW-DF2_zero_point_change_to_the_top_eV": 0.01, "rev-vdW-DF2_prefactor_over_the_top_at_300_°C_per_s": "4.3e+11", "log10_rate_constant_per_s": {"rev-vdW-DF2": [-3.0, -0.5, 1.3], "r²SCAN+rVV10": [-3.6, -1.0, 0.8], "optB88-vdW": [-4.3, -1.5, 0.4], "RPBE": [-8.0, -4.6, -2.2], "range": [5.0, 4.1, 3.5], "range_without_RPBE": [1.3, 1.0, 0.9]}}}, "in_rev-vdW-DF2": {"apart": {"Ru(CH3CH)Cp(CO)2*": "Ru to 5 Ru; C to 1 Ru (×3); C to 2 Ru; H to 1 Ru; C to 3 Ru; O to 1 Ru", "RuCp(CO)2*": "Ru to 5 Ru; C to 1 Ru (×7)", "CH3CH*": "C to 2 Ru"}, "along_the_path": {"before": {"eV_against_the_top_on_the_structures_mesh": -0.02, "parting_Ru1–C12_Å": 2.28, "bonded": "Ru to 5 Ru; C to 1 Ru (×3); C to 2 Ru; H to 1 Ru; C to 3 Ru; O to 1 Ru"}, "top": {"eV_against_the_top_on_the_structures_mesh": 0.0, "parting_Ru1–C12_Å": 2.45, "bonded": "Ru to 5 Ru; C to 1 Ru (×3); C to 2 Ru; H to 1 Ru; C to 3 Ru; O to 1 Ru"}, "after": {"eV_against_the_top_on_the_structures_mesh": -0.25, "parting_Ru1–C12_Å": 3.19, "bonded": "Ru to 5 Ru; C to 1 Ru (×3); C to 3 Ru (×2); H to 1 Ru (×2); O to 1 Ru"}}, "at_the_top": {"bonds_to_the_slab_Å": {"Ru1–Ru(s)": [2.67, 2.73, 2.84, 2.85, 2.99], "C2–Ru(s)": [2.13], "C4–Ru(s)": [2.5], "C6–Ru(s)": [2.16], "C12–Ru(s)": [2.04, 2.33], "H13–Ru(s)": [1.89], "C20–Ru(s)": [2.15, 2.19, 2.31], "O21–Ru(s)": [2.39]}, "own_bonds_Å": {"C2–C4": 1.45, "C4–C6": 1.46, "Ru1–C8": 2.3, "C6–C8": 1.47, "Ru1–C10": 2.48, "C2–C10": 1.46, "C8–C10": 1.44, "Ru1–C12": 2.45, "C12–H13": 1.17, "C12–C14": 1.52, "C14–H17": 1.15, "Ru1–C18": 1.86, "C18–O19": 1.16, "Ru1–C20": 2.1, "C20–O21": 1.29}, "bader_charge_e": -1.22, "bader_charges_e": {"Ru1": 0.5, "C2": -0.13, "C4": -0.15, "C6": -0.13, "C8": -0.09, "C10": -0.13, "C12": -0.4, "C14": -0.0, "C18": 0.9, "O19": -1.12, "C20": 0.29, "O21": -1.07}, "work_function_eV": {"clean": 4.87, "with_it": 4.46}, "d_band_centre_of_the_bonded_atoms_when_clean_eV": -1.5, "largest_move_of_a_slab_atom_Å": 0.1, "wavenumbers_cm-1": "102i 57 77 83 92 109 111 128 133 144 160 198 230 253 254 264 289 327 363 369 445 453 483 494 520 587 596 718 740 748 749 782 809 866 877 934 945 952 980 994 1012 1020 1039 1191 1211 1270 1278 1302 1324 1343 1372 1375 1433 1929 2248 2434 2922 2923 3013 3074 3081 3104 3122", "structure_Å": "Ru1 0.00 0.00 1.08; C2 1.79 2.78 2.08; H3 1.74 3.83 2.37; C4 3.02 2.12 1.69; H5 3.98 2.66 1.57; C6 2.95 0.71 2.08; H7 3.83 0.18 2.44; C8 1.62 0.50 2.64; H9 1.47 -0.25 3.42; C10 0.89 1.75 2.59; H11 0.01 1.98 3.18; C12 -2.43 0.25 1.10; H13 -2.64 -0.83 1.48; C14 -3.10 1.16 2.12; H15 -3.09 0.72 3.13; H16 -2.63 2.16 2.13; H17 -4.21 1.35 1.93; C18 -0.61 -1.04 2.50; O19 -0.95 -1.71 3.38; C20 1.06 -1.65 0.35; O21 1.42 -2.74 0.96; Ru(s) 0.54 0.63 -1.63; Ru(s) -1.98 0.75 -0.82; Ru(s) -0.75 -1.66 -0.88; Ru(s) 1.19 2.54 0.04; Ru(s) 2.52 0.11 0.05; Ru(s) -3.30 -1.51 -0.15; Ru(s) 1.85 -1.74 -1.64; Ru(s) 0.57 -4.03 -0.86"}}, "notes": ["Whatever has over nine atoms other than H is in a wider cell than the rest. Each energy is taken against its own cell's clean slab."], "doubts": ["Some of these results are doubtful; see the notes after them."], "notes_on_the_results": {"doubts": ["RuCp(CO)2* has a ring that lies on the slab, and holds its Ru by only one carbon, so it's well on the way to splitting."]}, "run_times": ["a search for a fragment's poses with the learned potential PET-MAD (121 atoms): 2,194 s on 16 vCPUs (Intel Xeon).", "a search for a step's saddles with the learned potential PET-MAD (121 atoms): 1,992 s on 16 vCPUs (Intel Xeon).", "rev-vdW-DF2 search for a saddle and its ends in our DFT code, with the learned potential PET-MAD choosing the steps, 2 runs (121 atoms): 997 to 2,205 s each on 16 vCPUs (AMD EPYC).", "rev-vdW-DF2 relaxation of a slab in our DFT code (100 atoms): 60 s on 16 vCPUs (AMD EPYC).", "rev-vdW-DF2 single point on a slab in our DFT code, with a search for lower electronic states, 3 runs (100 to 121 atoms): 44 to 722 s each on 16 vCPUs (AMD EPYC).", "r²SCAN+rVV10 single point on a slab in our DFT code, with a search for lower electronic states, 2 runs (100 to 121 atoms): 226 to 866 s each on 16 vCPUs (AMD EPYC, Intel Xeon).", "optB88-vdW single point on a slab in our DFT code, with a search for lower electronic states, 2 runs (100 to 121 atoms): 54 to 168 s each on 16 vCPUs (AMD EPYC, Intel Xeon).", "RPBE single point on a slab in our DFT code, with a search for lower electronic states, 2 runs (100 to 121 atoms): 59 to 70 s each on 16 vCPUs (AMD EPYC, Intel Xeon).", "searches for saddles and their ends with a learned potential, and not DFT (121 atoms): 40 s on one shared H100.", "rev-vdW-DF2 force constants of an adsorbate by finite differences in our DFT code, 4 runs (121 atoms): 1,198 to 1,273 s each on 16 vCPUs (AMD EPYC)."]}